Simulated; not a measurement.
{"subject": "Diffusion of one Nb adatom on bare α-Al₂O₃(0001)", "series": ["Adatoms on bare α-Al₂O₃(0001), in which the adatom changes", "Nb adatoms on bare faces of compounds and semiconductors, in which the substrate changes"], "substrate": "The cell has Al₅₆O₈₄ and one adatom, in 12.58 × 12.58 Å at 120°, and is 22.3 Å high. The slab was cut from the bulk crystal, with 4 Al–O₃–Al layers, of which the lowest is held. Its back is bare. Its lattice constants are r²SCAN+rVV10's. The clean slab was relaxed in each semilocal method, also from one random shake, which found nothing lower by over 0.02 eV.", "method": {"r²SCAN+rVV10": "Plane-wave PAW in the DFT code, with a cutoff of 570 eV (the middle of a smooth one), 2 × 2 k-points centred on Γ, Gaussian smearing of 0.01 eV extrapolated to zero, and a dipole correction. Spin is collinear, with a free moment. Each site and saddle is converged to 0.03 eV/Å on DFT's own forces, and each saddle's DFT curvature along its path is negative or nearly zero, unless a doubt says otherwise. Forces had an SCF tolerance of 1e-6 eV an atom, which is looser than the default. Each energy had the default, and the program's search for lower electronic states.", "rev-vdW-DF2": "Converged in the same way in the same cell, with a cutoff of 510 eV. Its points began at r²SCAN+rVV10's, and it had no search of its own for other sites or paths.", "PBEsol": "Converged in the same way in the same cell, with a cutoff of 510 eV. r²SCAN+rVV10's points didn't give its barriers, so it had a search of its own, from those paths.", "HSE06+D3(BJ)": "Single points on r²SCAN+rVV10's structures, at 510 eV, with the search for lower electronic states. D3 has its published weights, under which its coefficients can jump along a path, so the barriers are HSE06's without it. Only each route's highest saddle was repeated.", "search": "The learned potential PET-MAD-S v1.6.0 and then PET-OMat-S v1.0.0, corrected to this case's 263 r²SCAN+rVV10 points, proposed the structures. From 11 unlike places it found 5 sites and traced 16 paths between sites. Exchange with the surface's atoms isn't covered. Every energy here is DFT's, but which sites a saddle joins, and the stability of each point in other directions, rest on that corrected potential. Its last rounds also let routes stop at minima beneath the surface that lie above the lowest site, and those then count among its sites.", "left_out": "The energies have no zero-point or thermal part, and no spin–orbit coupling. The cell is neutral, and the surface has no defects but those named."}, "known_errors": ["Against 87 measured barriers on flat faces, mostly of metals, r²SCAN+rVV10's median error is 26% (0.08 eV), more often too high than too low, which misses our mark of 20%. Between cases that share an adatom or a substrate and differ by over 0.1 eV, it has the right order in 169 of 186 pairs, with a mean error of 47% of the mean difference. The measurements have errors too, and those of different laboratories sometimes differ severalfold. Only 9 of them aren't on metals (Ge(001), Si(001), TiO2(110), graphene), and there the median error is 31% (0.09 eV), or 26% in PBEsol.", "Against 26 measured adsorption energies of metal atoms, nearly all on metals, r²SCAN+rVV10's median error is 26% (0.53 eV; always guessing the measured median gives 15%), and it binds too strongly in 21. That misses our mark of 10%.", "A harder search from other starts, begun on another potential, was made for 19 random cases of this sort (4 slower ones, on the less symmetric faces above all, had not ended, and may do worse). It changed 1 of 18 barriers by over 0.03 eV (+0.12 eV), and 3 more had a value in only one of the searches. Rearranged structures are only met by chance, and it met one over 0.1 eV below the usual search's lowest in 4 of those cases. In one its lowest site was 0.1 eV (3%) lower.", "Thicker or wider slabs of this sort weren't tried with an adatom."], "meanings": "An adsorption energy is from the clean slab and the free atom, and is negative where the atom binds. A barrier for hopping is the highest saddle on the lowest route that was found from the adatom's lowest site to a copy of it, less that site's energy. A structure counts as rearranged, and not as a site, if an atom of the slab has left its place, or if the adatom lies over 2 Å below where it would touch the slab from above (by covalent radii).", "doubts": ["Some of these results are doubtful; see the notes after them."], "energies_eV": {"barrier for hopping, in the easiest direction": {"PBEsol": 1.165}, "adsorption energy": {"r²SCAN+rVV10": -3.178, "rev-vdW-DF2": -3.449, "PBEsol": -3.496, "HSE06+D3(BJ)": -3.205}}, "not_found": ["The barrier for hopping in the easiest direction isn't given in r²SCAN+rVV10, rev-vdW-DF2 and HSE06, as r²SCAN+rVV10's lowest route runs below the site from which it starts, by 0.26 eV on the corrected potential (though DFT converged no well as deep), so the atom may be trapped on the way. That route's top lies 0.85, 0.91 and 0.98 eV above the site."], "agreement_between_methods": ["The adsorption energy spans 0.318 eV among these 4 methods, or 10% of their mean size.", "They agree on the sign of each energy that more than one of them gives."], "rates_per_second": {"about": "At 25, 100, 250 and 400 °C, for crossing one copy of that saddle from the site that its barrier counts from, by transition-state theory with no tunnelling or recrossing. The prefactors haven't been checked against measurements, and an error of 0.1 eV in a barrier changes a rate 49-fold at 25 °C and 5.6-fold at 400 °C.", "hopping, in the easiest direction": {"prefactor": "6.2e12, 7.8e12, 1.1e13, 1.4e13 (assumed to be kT/h, so these rates may be tenfold off or more)", "PBEsol": "1.3e-7, 1.4e-3, 6.5e1, 2.7e4"}}, "sites_and_saddles_in_r²SCAN+rVV10": {"lowest site": {"nearest_neighbours_A": "1 O at 2.13, 1 O at 2.17, 1 O at 2.18, 1 Al at 2.82, 1 Al at 2.83, 1 Al at 2.93", "height_over_the_clean_slab's_outermost_atom_A": 1.41, "most_displaced_atom_of_the_slab": "Al, by 0.62 Å", "adatom's_Bader_charge_e": 0.92, "adatom's_Hirshfeld_moment_muB": 1.67, "cell's_moment_muB": 1.0, "highest_filled_and_lowest_empty_level_at_the_sampled_k_points_from_the_vacuum_eV": {"r²SCAN+rVV10": [-4.1, -2.86], "HSE06+D3(BJ)": [-4.31, -2.68]}, "atoms_around_the_adatom_A": "Nb 0.00 0.00 0.00; O 1.29 -0.39 -1.65; O -1.17 -0.84 -1.63; O -0.34 1.51 -1.54; Al -0.94 -2.49 -0.92; Al 2.60 0.63 -0.91; Al -0.05 0.07 -2.93; O 0.55 -3.05 -1.62; Al -1.89 2.22 -2.03; Al 1.69 -1.98 -2.45; O 2.36 2.22 -1.58; Al 0.86 2.66 -2.38; O -3.14 1.11 -1.60; Al -2.77 -0.43 -2.41; O 0.33 -1.49 -3.78; O -1.66 0.61 -3.70; O 1.09 1.26 -3.76"}, "saddle of the hop, whose barrier isn't given": {"energy_over_the_lowest_site_eV": 0.853, "nearest_neighbours_A": "1 O at 2.18, 1 O at 2.24, 1 O at 2.25, 1 Al at 2.74, 1 Al at 2.84, 1 Al at 3.04, 1 Al at 3.12", "height_over_the_clean_slab's_outermost_atom_A": 1.53, "most_displaced_atom_of_the_slab": "Al, by 0.47 Å", "adatom's_Bader_charge_e": 0.67, "adatom's_Hirshfeld_moment_muB": 2.59, "cell's_moment_muB": 3.0, "highest_filled_and_lowest_empty_level_at_the_sampled_k_points_from_the_vacuum_eV": {"r²SCAN+rVV10": [-4.12, -3.44], "HSE06+D3(BJ)": [-4.29, -3.01]}, "adatom's_rough_share_of_the_motion_along_the_path": 0.46, "atoms_around_the_adatom_A": "Nb 0.00 0.00 0.00; O -1.00 -0.95 -1.69; O 1.51 -0.35 -1.62; O -0.26 1.54 -1.62; Al 0.09 0.08 -2.73; Al -2.60 -0.40 -1.06; Al 1.90 -2.01 -1.25; Al 1.02 2.67 -1.26; O 0.62 -3.03 -1.69; O -2.85 1.18 -1.72; O 2.56 2.08 -1.69; Al -0.79 -2.51 -2.84; Al -1.72 2.14 -2.84; Al 2.81 0.62 -2.84; O 0.37 -1.37 -3.86; O -1.28 0.59 -3.87; O 1.23 1.04 -3.84"}, "other site 1": {"energy_over_the_lowest_site_eV": 0.676, "nearest_neighbours_A": "1 O at 2.17, 1 O at 2.26, 1 O at 2.28, 1 Al at 2.71, 1 Al at 2.82, 1 Al at 2.92", "height_over_the_clean_slab's_outermost_atom_A": 1.52, "most_displaced_atom_of_the_slab": "Al, by 0.54 Å", "adatom's_Bader_charge_e": 0.81, "adatom's_Hirshfeld_moment_muB": 2.63, "cell's_moment_muB": 3.0, "highest_filled_and_lowest_empty_level_at_the_sampled_k_points_from_the_vacuum_eV": {"r²SCAN+rVV10": [-4.07, -2.85]}, "atoms_around_the_adatom_A": "Nb 0.00 0.00 0.00; O -1.08 -0.89 -1.65; O -0.30 1.57 -1.60; O 1.50 -0.29 -1.70; Al 0.04 0.12 -2.71; Al 1.79 -1.92 -1.03; Al -2.68 -0.35 -1.09; O 0.56 -2.95 -1.73; Al 0.90 2.78 -2.06; O -2.94 1.25 -1.67; O 2.46 2.16 -1.71; Al -0.84 -2.45 -2.83; Al -1.80 2.18 -2.76; Al 2.75 0.67 -2.79; O 0.29 -1.28 -3.87; O -1.35 0.65 -3.84; O 1.16 1.17 -3.80"}}, "in_the_other_searches": {"PBEsol": {"lowest site": {"nearest_neighbours_A": "1 O at 2.10, 1 O at 2.14, 1 O at 2.15, 1 Al at 2.76, 1 Al at 2.77, 1 Al at 2.92", "size_of_the_adatom's_moment_muB": 1.28}, "saddle of the easiest hop": {"nearest_neighbours_A": "1 O at 2.10, 1 O at 2.27, 1 Al at 2.76, 1 O at 2.79, 1 Al at 2.89", "size_of_the_adatom's_moment_muB": 2.79}}}, "clean_surface": {"band_edges_on_a_Γ_centred_3x3_mesh_from_the_vacuum_eV": {"r²SCAN+rVV10": [-6.64, -1.28], "HSE06+D3(BJ)": [-7.36, -1.19]}, "the_same_at_the_k_points_of_the_adatom's_runs,_which_can_miss_the_edges": {"r²SCAN+rVV10": [-6.65, -1.28], "HSE06+D3(BJ)": [-7.36, -1.19]}}, "free_atom": {"moment_muB": {"r²SCAN+rVV10": 5.0, "rev-vdW-DF2": 5.0, "PBEsol": 5.0, "HSE06+D3(BJ)": 5.0}, "has_fractional_occupations_in": ["rev-vdW-DF2", "PBEsol"]}, "notes_on_the_results": {"doubts": ["The search in r²SCAN+rVV10 and PBEsol ended with a site or path that DFT hadn't converged and that might change a barrier.", "In r²SCAN+rVV10, rev-vdW-DF2, PBEsol and HSE06+D3(BJ) the spin differs between a site and its saddle. The barrier assumes that it changes freely, and a crossing of the two states elsewhere on the path could lie higher."]}, "run_times": ["r²SCAN+rVV10 relaxation of a clean slab (140 atoms): 122 s on 16 vCPUs (AMD EPYC).", "search for sites and paths on the learned potential PET-MAD-S v1.6.0 (141 atoms): 1,528 s on 16 vCPUs (Intel Xeon).", "r²SCAN+rVV10 single points that steer the search in the DFT code, 14 runs (141 atoms): 183 to 952 s each on 16 vCPUs (AMD EPYC, AMD EPYC 9755, Intel Xeon, Intel Xeon 6975P-C).", "search for sites and paths on the learned potential PET-OMat-S v1.0.0, corrected to the DFT points so far, 31 runs (141 atoms): 1,026 to 6,523 s each on 16 vCPUs (AMD EPYC, Intel Xeon).", "r²SCAN+rVV10 points that settle a minimum, and its search for lower states, in the DFT code, 2 runs (141 atoms): 1,246 to 1,644 s each on 16 vCPUs (Intel Xeon).", "r²SCAN+rVV10 points that settle a saddle, and its search for lower states, in the DFT code, 8 runs (141 atoms): 275 to 7,294 s each on 16 vCPUs (AMD EPYC, Intel Xeon).", "r²SCAN+rVV10 points that settle a minimum, and its search for lower states, in the DFT code, 3 runs (141 atoms): 63 to 276 s each on one H100.", "r²SCAN+rVV10 points that settle a saddle, and its search for lower states, in the DFT code, 19 runs (141 atoms): 55 to 421 s each on one H100.", "r²SCAN+rVV10 single points that steer the search in the DFT code, 5 runs (141 atoms): 14 to 24 s each on one H100.", "r²SCAN+rVV10 single point of a clean slab, with the search for lower states, in the DFT code (140 atoms): 86 s on 16 vCPUs (AMD EPYC).", "r²SCAN+rVV10 states of a free atom in the DFT code (1 atoms): 95 s on 8 vCPUs (AMD EPYC).", "r²SCAN+rVV10 single point of a clean slab, for its band edges, in the DFT code (140 atoms): 7 s on one H200.", "rev-vdW-DF2 relaxation of a clean slab, 2 runs (140 atoms): 38 to 156 s each on 16 vCPUs (AMD EPYC).", "rev-vdW-DF2 single point of a clean slab, with the search for lower states, in the DFT code (140 atoms): 111 s on 16 vCPUs (AMD EPYC).", "rev-vdW-DF2 states of a free atom in the DFT code (1 atoms): 48 s on 8 vCPUs (AMD EPYC).", "rev-vdW-DF2 points that settle a saddle, and its search for lower states, in the DFT code (141 atoms): 172 s on one H100.", "rev-vdW-DF2 points that settle a minimum, and its search for lower states, in the DFT code (141 atoms): 40 s on one H100.", "PBEsol relaxation of a clean slab, 2 runs (140 atoms): 20 to 128 s each on 16 vCPUs (AMD EPYC).", "PBEsol single point of a clean slab, with the search for lower states, in the DFT code (140 atoms): 84 s on 16 vCPUs (AMD EPYC).", "PBEsol states of a free atom in the DFT code (1 atoms): 17 s on 8 vCPUs (AMD EPYC).", "PBEsol points that settle a saddle, and its search for lower states, in the DFT code, 20 runs (141 atoms): 49 to 148 s each on one H100.", "PBEsol points that settle a minimum, and its search for lower states, in the DFT code, 2 runs (141 atoms): 55 to 91 s each on one H100.", "PBEsol single points that steer the search in the DFT code, 28 runs (141 atoms): 13 to 29 s each on one H100.", "HSE06+D3(BJ) single point of a clean slab, with the search for lower states, in the DFT code (140 atoms): 36 s on one H200.", "HSE06+D3(BJ) states of a free atom in the DFT code (1 atoms): 251 s on 8 vCPUs (AMD EPYC).", "HSE06+D3(BJ) single point of a clean slab, for its band edges, in the DFT code (140 atoms): 9 s on one H200.", "HSE06+D3(BJ) single points, with the search for lower states, in the DFT code (141 atoms): 101 s on one H100."]}